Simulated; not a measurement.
{"formula": "C16H15NO3", "space_group": "P-1", "property": "electric field gradients and quadrupole couplings", "method": {"name": "r²SCAN+rVV10", "program": "dft", "known_error": "In our tests on 74 crystals, 83 quadrupole couplings of various elements lay typically 10% from the measured ones, and within 25% four times in five, though small ones can be far off."}, "notes": ["The gradients are for atoms at rest. Vzz is the tensor's principal value of largest size. A coupling is the size of eQVzz/h, for the isotope's tabulated quadrupole moment Q (Stone, IAEA, INDC(NDS)-0833, 2021). A site's number counts its element's sites in the structure's order.", "Our tests had no ²H, and no ¹⁴N in a molecule. Where water or a CH₃, NH₃ or NH₄ group turns, a measured coupling is an average, and can be far smaller.", "The remaining notes are on the crystal's structure and ground state.", "In a crystal of molecules, the gap in r²SCAN+rVV10 was typically 35 to 45% narrower than by G₀W₀ in our tests."], "caution": "Some of these results are doubtful; see the notes after them.", "values": {"sites": {"C1": {"Vzz_1e21_V_per_m2": 3.3, "asymmetry": 0.0}, "C2": {"Vzz_1e21_V_per_m2": 3.49, "asymmetry": 0.02}, "C3": {"Vzz_1e21_V_per_m2": 3.24, "asymmetry": 0.16}, "C4": {"Vzz_1e21_V_per_m2": 4.61, "asymmetry": 0.03}, "C5": {"Vzz_1e21_V_per_m2": 5.03, "asymmetry": 0.1}, "C6": {"Vzz_1e21_V_per_m2": 3.08, "asymmetry": 0.1}, "C7": {"Vzz_1e21_V_per_m2": 2.33, "asymmetry": 0.57}, "C8": {"Vzz_1e21_V_per_m2": -3.45, "asymmetry": 0.19}, "C9": {"Vzz_1e21_V_per_m2": 2.05, "asymmetry": 0.28}, "C10": {"Vzz_1e21_V_per_m2": 3.06, "asymmetry": 0.18}, "C11": {"Vzz_1e21_V_per_m2": -3.39, "asymmetry": 1.0}, "C12": {"Vzz_1e21_V_per_m2": 2.56, "asymmetry": 0.13}, "C13": {"Vzz_1e21_V_per_m2": 2.6, "asymmetry": 0.54}, "C14": {"Vzz_1e21_V_per_m2": 2.11, "asymmetry": 0.24}, "C15": {"Vzz_1e21_V_per_m2": 2.92, "asymmetry": 0.09}, "C16": {"Vzz_1e21_V_per_m2": -2.36, "asymmetry": 0.44}, "H1": {"Vzz_1e21_V_per_m2": 2.8, "asymmetry": 0.03, "isotope": "2H", "quadrupole_coupling_size_MHz": 0.194, "highest_NQR_line_MHz": 0.147}, "H2": {"Vzz_1e21_V_per_m2": 2.78, "asymmetry": 0.1, "isotope": "2H", "quadrupole_coupling_size_MHz": 0.192, "highest_NQR_line_MHz": 0.149}, "H3": {"Vzz_1e21_V_per_m2": 2.87, "asymmetry": 0.05, "isotope": "2H", "quadrupole_coupling_size_MHz": 0.198, "highest_NQR_line_MHz": 0.151}, "H4": {"Vzz_1e21_V_per_m2": 2.73, "asymmetry": 0.1, "isotope": "2H", "quadrupole_coupling_size_MHz": 0.189, "highest_NQR_line_MHz": 0.146}, "H5": {"Vzz_1e21_V_per_m2": 2.85, "asymmetry": 0.05, "isotope": "2H", "quadrupole_coupling_size_MHz": 0.197, "highest_NQR_line_MHz": 0.15}, "H6": {"Vzz_1e21_V_per_m2": 2.74, "asymmetry": 0.1, "isotope": "2H", "quadrupole_coupling_size_MHz": 0.189, "highest_NQR_line_MHz": 0.147}, "H7": {"Vzz_1e21_V_per_m2": 2.68, "asymmetry": 0.09, "isotope": "2H", "quadrupole_coupling_size_MHz": 0.185, "highest_NQR_line_MHz": 0.143}, "H8": {"Vzz_1e21_V_per_m2": 2.78, "asymmetry": 0.06, "isotope": "2H", "quadrupole_coupling_size_MHz": 0.192, "highest_NQR_line_MHz": 0.147}, "H9": {"Vzz_1e21_V_per_m2": 2.91, "asymmetry": 0.07, "isotope": "2H", "quadrupole_coupling_size_MHz": 0.201, "highest_NQR_line_MHz": 0.154}, "H10": {"Vzz_1e21_V_per_m2": 2.68, "asymmetry": 0.08, "isotope": "2H", "quadrupole_coupling_size_MHz": 0.186, "highest_NQR_line_MHz": 0.143}, "H11": {"Vzz_1e21_V_per_m2": 2.89, "asymmetry": 0.06, "isotope": "2H", "quadrupole_coupling_size_MHz": 0.2, "highest_NQR_line_MHz": 0.153}, "H12": {"Vzz_1e21_V_per_m2": 2.84, "asymmetry": 0.04, "isotope": "2H", "quadrupole_coupling_size_MHz": 0.196, "highest_NQR_line_MHz": 0.149}, "H13": {"Vzz_1e21_V_per_m2": 2.86, "asymmetry": 0.07, "isotope": "2H", "quadrupole_coupling_size_MHz": 0.197, "highest_NQR_line_MHz": 0.151}, "H14": {"Vzz_1e21_V_per_m2": 2.91, "asymmetry": 0.08, "isotope": "2H", "quadrupole_coupling_size_MHz": 0.201, "highest_NQR_line_MHz": 0.155}, "H15": {"Vzz_1e21_V_per_m2": 2.82, "asymmetry": 0.08, "isotope": "2H", "quadrupole_coupling_size_MHz": 0.195, "highest_NQR_line_MHz": 0.15}, "O1": {"Vzz_1e21_V_per_m2": 17.3, "asymmetry": 0.74, "isotope": "17O", "quadrupole_coupling_size_MHz": 10.7, "highest_NQR_line_MHz": 2.96}, "O2": {"Vzz_1e21_V_per_m2": -14.7, "asymmetry": 0.07, "isotope": "17O", "quadrupole_coupling_size_MHz": 9.08, "highest_NQR_line_MHz": 2.72}, "O3": {"Vzz_1e21_V_per_m2": 15.3, "asymmetry": 0.37, "isotope": "17O", "quadrupole_coupling_size_MHz": 9.47, "highest_NQR_line_MHz": 2.77}, "N": {"Vzz_1e21_V_per_m2": -8.69, "asymmetry": 0.17, "Vzz_axis": "at 57° to its shortest bond (to C)", "isotope": "14N", "quadrupole_coupling_size_MHz": 4.3, "highest_NQR_line_MHz": 3.41}}}, "structure": {"cell": {"a": 8.843, "b": 8.097, "c": 10.167, "alpha": 81.59, "beta": 71.39, "gamma": 69.97}, "sites": [["C", "2i", 0.005, 0.3487, 0.2607], ["C", "2i", 0.0651, 0.1732, 0.2248], ["C", "2i", 0.1157, 0.4338, 0.2636], ["C", "2i", 0.1307, 0.1215, 0.5709], ["C", "2i", 0.179, 0.7675, 0.0184], ["C", "2i", 0.2365, 0.0829, 0.1931], ["C", "2i", 0.2889, 0.3446, 0.2293], ["C", "2i", 0.2759, 0.2013, 0.6989], ["C", "2i", 0.2797, 0.2419, 0.8265], ["C", "2i", 0.348, 0.1678, 0.1946], ["C", "2i", 0.4076, 0.6723, 0.8218], ["C", "2i", 0.3983, 0.3142, 0.8325], ["C", "2i", 0.4079, 0.4317, 0.2332], ["C", "2i", 0.4005, 0.2223, 0.5782], ["C", "2i", 0.4781, 0.7094, 0.4146], ["C", "2i", 0.4814, 0.6561, 0.2891], ["H", "2i", -0.0231, 0.1092, 0.2219], ["H", "2i", 0.0097, 0.1003, 0.5934], ["H", "2i", 0.07, 0.5695, 0.2925], ["H", "2i", 0.105, 0.6994, -0.0063], ["H", "2i", 0.1288, 0.5818, 0.7136], ["H", "2i", 0.1484, 0.9025, 0.9757], ["H", "2i", 0.131, 0.2394, 0.5032], ["H", "2i", 0.1583, 0.7633, 0.1297], ["H", "2i", 0.1869, 0.2193, 0.9209], ["H", "2i", 0.2317, 0.0078, 0.5202], ["H", "2i", 0.2849, -0.0543, 0.1673], ["H", "2i", 0.3834, 0.6913, 0.5089], ["H", "2i", 0.4, 0.3451, 0.932], ["H", "2i", 0.4047, 0.1862, 0.4784], ["H", "2i", 0.4812, 0.0945, 0.1698], ["O", "2i", 0.1468, 0.1448, 0.7018], ["O", "2i", 0.3198, 0.7458, 0.7472], ["O", "2i", 0.3557, 0.6759, 0.9601], ["N", "2i", 0.3607, 0.5793, 0.2899]], "relaxed_in": "r²SCAN+rVV10", "starting_structure": "a measured one from the Crystallography Open Database"}, "ground_state": {"method": "r²SCAN+rVV10", "program": "dft", "energy_above_hull_meV_per_atom": 226, "magnetic_order": "none"}, "notes_on_the_results": {"notes": ["By Löwdin's projections, N's p orbital along the axis of Vzz holds 1.59 electrons, and the two across it 1.15 each on average. These counts move charge from anions to cations, so they compare only between sites with like neighbours, and to about 0.03 electron. In our tests such counts followed large changes of a gradient, but not always those of about 10%.", "Where the asymmetry is near 1, Vzz's sign and axis say little.", "The remaining notes are on the crystal's structure and ground state.", "The crystal's relaxation moved far from the starting structure.", "Its volume ends 11% smaller and its cell's b ends 11% shorter than in the measured structure from which it began. The calculation leaves out thermal and zero-point expansion."]}, "run_times": {"this_property": ["r²SCAN+rVV10 single point with electric field gradients (70 atoms, 75 k-points): 23 s on 16 vCPUs (AMD EPYC).", "r²SCAN+rVV10 single point (70 atoms, 75 k-points): 29 s on 16 vCPUs (AMD EPYC).", "Together these used 14 vCPU-minutes."]}}